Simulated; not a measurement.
{"layers_of": "PF3", "formula": "PF3", "series": "Only the coverage changes.", "face": "Mo₃Si(110)", "about": "Part of a network of reactions for the thermal atomic layer deposition of Mo3Si on itself. The slab was cut from the crystal at rev-vdW-DF2's lattice (a = 4.891 Å), and is 6.7 Å thick, with its lowest 44% of atoms held and Si outermost. In rev-vdW-DF2 it had the lowest surface energy of 15 endings of 5 low-index faces that aren't polar, each in its smallest cell, at chemical potentials midway between those of the film's equilibria with its two neighbouring solids. In rev-vdW-DF2's tests of this slab with Cl, CO and an adatom, a finer k-mesh than the energies' moved an energy of adsorption by up to 0.008 eV (0.5%), a wider cell (where the site was the same) by 0.005 eV (0.3%), and more held layers by 0.05 eV (3.1%), where the percentages are of those energies' mean size.", "method": "Plane-wave PAW DFT in our DFT code. rev-vdW-DF2 made the structures and vibrations, from starts that learned potentials proposed, and r²SCAN+rVV10, optB88-vdW and RPBE are single points on those structures. optB88-vdW is close kin to rev-vdW-DF2, so their agreement shows little. RPBE has no dispersion, so it binds large fragments too weakly, to the slab and to each other. A star marks what is adsorbed. Energies are electronic, with no zero-point energy unless they say so. PET-MAD ran with D3 dispersion. The slab is Mo48Si24, with its lowest 32 atoms held, in a cell of 1.35 nm² by 22.5 Å, with a dipole correction. Its k-mesh is 2×2 shifted for structures and 3×3 shifted for energies, which are extrapolated from a Gaussian smearing of 0.2 eV. Each energy had a search for lower electronic states. rev-vdW-DF2's also tested for a magnet, and the other methods have spin only where it found one. Each layer is the lowest that was found with every copy whole and touching the slab, and with no atom of the slab over about 1.8 Å from its site. It has to repeat with the cell, so an order that doesn't fit is missed. Copies may not come within bonding distance, of about 1.25 single bonds, except by metal, Si or B atoms, or as bare P. Nothing here tests a layer against breaking up, or against a compound of the film.", "known_errors": ["Against 9 binding energies of H, O and small molecules on Ru, Rh and Ir, derived from measurements, the mean absolute error was 0.33 eV (29% of the mean size) in rev-vdW-DF2, 0.49 (43%) in r²SCAN+rVV10, 0.33 (29%) in optB88-vdW and 0.29 (25%) in RPBE. In rev-vdW-DF2, all of them were too strong. RPBE's error is mostly that of NH₃ and two alkanes, which it binds too weakly or not at all. In rev-vdW-DF2, 7 differences between them of over 0.2 eV (0.61 on average) were 25% off, and 100% had the right sign. So rev-vdW-DF2 missed our pass mark (0.2 eV and 25%, with differences under 50% off and 85% right in sign). Trends between faces are barely tested. No measured case had a halogen, a precursor or a large ligand, or was on Mo or a compound.", "Against the 7 densest layers seen in vacuum on Ru and Rh, the mean absolute error was 0.10 of a layer (17% of the mean size) in rev-vdW-DF2, 0.14 (23%) in r²SCAN+rVV10, 0.10 (17%) in optB88-vdW and 0.08 (14%) in RPBE. Ours end where one more molecule binds by under 30 kT, partly at assumed temperatures, and Cl's and Br's were 56% and 31% too dense in rev-vdW-DF2, though slow sticking may limit the measured ones. Against 2 measured falls of binding with coverage on Ru, the mean absolute error was 0.18 eV (41% of the mean size) in rev-vdW-DF2, 0.15 (34%) in r²SCAN+rVV10, 0.18 (40%) in optB88-vdW and 0.07 (16%) in RPBE. So rev-vdW-DF2 met our pass mark (20% in the layers, and 0.2 eV and 50% in the falls). No measured case was of a large ligand, or on Mo or a compound.", "For 42 random fragments and faces, a search twice as long from another seed differed by 0.010 eV a copy on average over 216 counts (4% of their mean change with coverage), and 0.24 at worst, where no atom of the slab had moved by over 0.8 Å. Where one had, it was 0.037 eV a copy on average over 69 counts (11% of their mean change with coverage), and 0.23 at worst.", "In 54 random cases with no spin in the narrower cells, VASP's r²SCAN+rVV10 gave the changes in a copy's mean energy with coverage within 0.011 eV of this program's on average (2.4% of their mean size), and 0.05 eV at worst."], "search": "At each count the learned potential PET-MAD began 64 to 96 relaxations, of ordered and random arrangements and of changes to the lowest. Another learned potential also ranked the lowest, with short anneals. DFT relaxed up to 4 of each count, and a lower one may exist.", "reaction": "PF3(g) → PF3*", "how_to_read": "A further copy's energy is the mean for those added since the row before. Structures have z from the clean slab's highest atom. Only the last listed copy vibrates, with everything else still, and it needn't be a typical one.", "clean_face_in_rev-vdW-DF2": {"sides_Å": [[11.98, 0.0], [-3.99, 11.3]], "repeats_of_its_smallest_cell": 4, "work_function_eV": 4.7, "highest_atoms_Å": "Mo 9.42 0.62 -2.37; Mo 5.43 3.44 -2.37; Mo -2.56 9.09 -2.37; Mo 1.44 6.27 -2.37; Mo 6.55 0.79 -2.37; Mo 2.56 3.61 -2.37; Mo 6.55 9.26 -2.37; Mo -1.44 6.44 -2.37; Mo 3.99 7.77 -1.53; Mo 0.00 10.59 -1.53; Mo 7.99 4.94 -1.53; Mo 0.00 2.12 -1.53; Mo 2.00 9.18 -1.52; Mo 2.00 0.71 -1.53; Mo 5.99 6.35 -1.53; Mo 9.98 3.53 -1.53; Mo 4.45 10.52 -0.58; Mo 4.45 2.05 -0.58; Mo 8.44 7.70 -0.58; Mo 0.45 4.88 -0.58; Mo 7.53 2.18 -0.58; Mo 3.54 5.01 -0.58; Mo 7.53 10.66 -0.58; Mo -0.45 7.83 -0.58; Si 6.04 0.06 0.00; Si 2.04 2.89 0.00; Si 6.04 8.54 0.00; Si -1.95 5.71 0.00; Si 1.95 7.00 0.00; Si -2.04 9.82 0.00; Si 5.94 4.17 0.00; Si 9.94 1.35 0.00"}, "layers": [{"copies": 1, "per_nm²": 0.7, "each_further_copy_eV": {"rev-vdW-DF2": -1.44, "r²SCAN+rVV10": -1.68, "optB88-vdW": -1.43, "RPBE": -0.87, "range": "0.81 eV, 60% of their mean size (0.25 eV without RPBE)", "signs": "agree"}, "in_rev-vdW-DF2": {"copies_by_their_bonds": {"P to 1 Mo": 1}, "bonds_to_the_slab_Å": {"P–Mo": "2.37"}, "mean_bader_charge_e": -0.21, "work_function_eV": 4.93, "largest_move_of_a_slab_atom_Å": 0.18, "the_last_copy's_wavenumbers_cm-1": "41 42 57 175 196 198 343 355 480 797 798 806", "structure_Å": "F 3.84 11.71 2.78; P 4.42 10.49 1.95; F 5.77 10.35 2.78; F 3.61 9.35 2.69"}}, {"copies": 2, "per_nm²": 1.5, "each_further_copy_eV": {"rev-vdW-DF2": -1.43, "r²SCAN+rVV10": -1.68, "optB88-vdW": -1.43, "RPBE": -0.84, "range": "0.84 eV, 62% of their mean size (0.25 eV without RPBE)", "signs": "agree"}, "mean_of_all_copies_eV": {"rev-vdW-DF2": -1.44, "r²SCAN+rVV10": -1.68, "optB88-vdW": -1.43, "RPBE": -0.85}, "in_rev-vdW-DF2": {"copies_by_their_bonds": {"P to 1 Mo": 2}, "bonds_to_the_slab_Å": {"P–Mo": "2.37"}, "to_the_nearest_other_copy_Å": "3.25", "mean_bader_charge_e": -0.19, "work_function_eV": 5.11, "largest_move_of_a_slab_atom_Å": 0.18, "the_last_copy's_wavenumbers_cm-1": "41 45 56 174 196 197 343 355 479 800 803 812", "structure_Å": "F 7.84 8.88 2.78; P 8.41 7.66 1.96; F 9.76 7.51 2.79; F 7.59 6.52 2.68; F 8.13 1.00 2.78; P 7.56 2.22 1.96; F 6.22 2.38 2.79; F 8.38 3.37 2.69"}}, {"copies": 3, "per_nm²": 2.2, "each_further_copy_eV": {"rev-vdW-DF2": -1.42, "r²SCAN+rVV10": -1.69, "optB88-vdW": -1.43, "RPBE": -0.8, "range": "0.89 eV, 67% of their mean size (0.27 eV without RPBE)", "signs": "agree"}, "mean_of_all_copies_eV": {"rev-vdW-DF2": -1.43, "r²SCAN+rVV10": -1.68, "optB88-vdW": -1.43, "RPBE": -0.83}, "in_rev-vdW-DF2": {"copies_by_their_bonds": {"P to 1 Mo": 3}, "bonds_to_the_slab_Å": {"P–Mo": "2.37"}, "to_the_nearest_other_copy_Å": "2.78 to 3.28", "mean_bader_charge_e": -0.18, "work_function_eV": 5.23, "largest_move_of_a_slab_atom_Å": 0.19, "the_last_copy's_wavenumbers_cm-1": "41 48 57 173 196 197 343 355 478 800 807 816", "structure_Å": "F -0.34 3.68 2.69; P 0.49 4.81 1.97; F -0.02 6.03 2.83; F 1.85 4.61 2.75; F 7.73 8.95 2.74; P 8.38 7.73 1.97; F 9.70 7.66 2.82; F 7.59 6.57 2.70; F 8.16 1.02 2.79; P 7.57 2.23 1.96; F 6.22 2.37 2.79; F 8.38 3.39 2.67"}}, {"copies": 4, "per_nm²": 3.0, "each_further_copy_eV": {"rev-vdW-DF2": -1.29, "r²SCAN+rVV10": -1.6, "optB88-vdW": -1.3, "RPBE": -0.6, "range": "1.00 eV, 84% of their mean size (0.31 eV without RPBE)", "signs": "agree"}, "mean_of_all_copies_eV": {"rev-vdW-DF2": -1.4, "r²SCAN+rVV10": -1.66, "optB88-vdW": -1.4, "RPBE": -0.78}, "in_rev-vdW-DF2": {"copies_by_their_bonds": {"P to 1 Mo": 4}, "bonds_to_the_slab_Å": {"P–Mo": "2.38"}, "to_the_nearest_other_copy_Å": "2.64", "mean_bader_charge_e": -0.17, "work_function_eV": 5.3, "largest_move_of_a_slab_atom_Å": 0.19, "the_last_copy's_wavenumbers_cm-1": "32 38 94 173 190 194 344 363 482 803 821 826", "structure_Å": "F 3.70 3.10 2.82; P 4.49 2.03 1.98; F 5.85 2.17 2.76; F 3.93 0.74 2.71; F 5.85 10.64 2.76; P 4.49 10.50 1.98; F 3.93 9.22 2.71; F 3.70 11.58 2.82; F 9.84 7.81 2.76; P 8.48 7.67 1.98; F 7.69 8.75 2.82; F 7.92 6.39 2.71; F -0.29 5.93 2.82; P 0.50 4.86 1.98; F 1.86 4.99 2.76; F -0.06 3.57 2.71"}}, {"copies": 5, "per_nm²": 3.7, "each_further_copy_eV": {"rev-vdW-DF2": -1.13, "r²SCAN+rVV10": -1.45, "optB88-vdW": -1.2, "RPBE": -0.12, "range": "1.33 eV, 136% of their mean size (0.32 eV without RPBE)", "signs": "agree"}, "mean_of_all_copies_eV": {"rev-vdW-DF2": -1.34, "r²SCAN+rVV10": -1.62, "optB88-vdW": -1.36, "RPBE": -0.65}, "in_rev-vdW-DF2": {"copies_by_their_bonds": {"P to 1 Mo": 5}, "bonds_to_the_slab_Å": {"P–Mo": "2.37 to 2.40"}, "to_the_nearest_other_copy_Å": "2.73 to 2.80", "mean_bader_charge_e": -0.16, "work_function_eV": 5.36, "largest_move_of_a_slab_atom_Å": 0.2, "the_last_copy's_wavenumbers_cm-1": "52 61 78 172 195 198 349 358 481 808 814 826", "structure_Å": "F 13.12 0.37 2.47; P 11.86 -0.44 1.95; F 12.04 -1.73 2.83; F 10.80 0.28 2.86; F -0.83 5.17 2.82; P 0.24 4.42 1.93; F 1.47 4.61 2.90; F -0.18 2.96 2.38; F 2.84 9.29 2.38; P 4.08 10.17 1.93; F 5.15 9.41 2.82; F 3.86 11.39 2.90; F 0.66 7.46 2.87; P -0.37 8.23 1.94; F -1.65 7.98 2.84; F -0.02 9.68 2.46; F 5.97 2.16 2.72; P 4.57 2.24 1.98; F 4.05 3.54 2.72; F 3.81 1.19 2.87"}}, {"copies": 6, "per_nm²": 4.4, "each_further_copy_eV": {"rev-vdW-DF2": -1.01, "r²SCAN+rVV10": -1.31, "optB88-vdW": -1.07, "RPBE": -0.06, "range": "1.25 eV, 145% of their mean size (0.30 eV without RPBE)", "signs": "agree"}, "mean_of_all_copies_eV": {"rev-vdW-DF2": -1.29, "r²SCAN+rVV10": -1.57, "optB88-vdW": -1.31, "RPBE": -0.55}, "in_rev-vdW-DF2": {"copies_by_their_bonds": {"P to 1 Mo": 6}, "bonds_to_the_slab_Å": {"P–Mo": "2.40"}, "to_the_nearest_other_copy_Å": "2.67 to 2.68", "mean_bader_charge_e": -0.16, "work_function_eV": 5.39, "largest_move_of_a_slab_atom_Å": 0.18, "the_last_copy's_wavenumbers_cm-1": "45 85 107 170 186 190 346 367 477 794 817 833", "structure_Å": "F 5.13 9.61 2.89; P 4.08 10.32 1.95; F 3.87 11.60 2.83; F 2.83 9.49 2.45; F 1.12 3.94 2.89; P 0.08 4.65 1.95; F -0.14 5.93 2.84; F -1.18 3.82 2.43; F 6.82 11.69 2.86; P 7.98 11.27 1.87; F 8.73 10.30 2.87; F 8.89 12.54 2.14; F 4.85 6.92 2.14; P 3.98 5.63 1.87; F 2.81 6.00 2.87; F 4.77 4.68 2.86; F 3.36 2.41 2.89; P 4.36 1.64 1.95; F 5.65 1.85 2.84; F 3.97 0.19 2.44; F 7.33 8.03 2.89; P 8.35 7.28 1.95; F 9.63 7.49 2.84; F 7.97 5.81 2.43"}}, {"copies": 7, "per_nm²": 5.2, "each_further_copy_eV": {"rev-vdW-DF2": -0.62, "r²SCAN+rVV10": -1.0, "optB88-vdW": -0.68, "RPBE": 0.56, "range": "1.56 eV, 218% of their mean size (0.38 eV without RPBE)", "signs": "differ, but only by RPBE's"}, "mean_of_all_copies_eV": {"rev-vdW-DF2": -1.19, "r²SCAN+rVV10": -1.49, "optB88-vdW": -1.22, "RPBE": -0.39}, "in_rev-vdW-DF2": {"copies_by_their_bonds": {"P to 1 Mo": 7}, "bonds_to_the_slab_Å": {"P–Mo": "2.39 to 2.42"}, "to_the_nearest_other_copy_Å": "2.48 to 2.62", "mean_bader_charge_e": -0.16, "work_function_eV": 5.4, "largest_move_of_a_slab_atom_Å": 0.2, "the_last_copy's_wavenumbers_cm-1": "64 93 135 169 186 197 353 376 486 805 818 836", "structure_Å": "F -0.16 6.44 2.76; P -0.34 7.81 2.00; F -1.56 8.35 2.85; F 0.75 8.63 2.77; F 5.31 1.55 2.92; P 4.15 1.36 1.88; F 2.98 1.94 2.78; F 3.83 -0.16 2.20; F 9.39 3.66 2.14; P 8.11 2.78 1.88; F 8.45 1.68 2.96; F 7.13 3.63 2.79; F 9.03 10.76 2.79; P 7.90 11.39 1.88; F 6.75 11.35 2.96; F 8.31 12.90 2.14; F 8.82 6.28 2.78; P 7.89 7.19 1.88; F 7.67 8.35 2.93; F 6.56 6.39 2.20; F 5.11 9.42 2.89; P 4.01 9.90 1.87; F 3.18 10.78 2.89; F 3.10 8.62 1.98; F 4.40 4.14 2.85; P 3.48 5.10 2.00; F 2.13 4.82 2.76; F 3.89 6.41 2.77"}}, {"copies": 8, "per_nm²": 5.9, "each_further_copy_eV": {"rev-vdW-DF2": -0.59, "r²SCAN+rVV10": -1.19, "optB88-vdW": -0.67, "RPBE": 1.01, "range": "2.20 eV, 254% of their mean size (0.60 eV without RPBE)", "signs": "differ, but only by RPBE's"}, "mean_of_all_copies_eV": {"rev-vdW-DF2": -1.12, "r²SCAN+rVV10": -1.45, "optB88-vdW": -1.15, "RPBE": -0.21}, "in_rev-vdW-DF2": {"copies_by_their_bonds": {"P to 1 Mo": 8}, "bonds_to_the_slab_Å": {"P–Mo": "2.40"}, "to_the_nearest_other_copy_Å": "2.51", "mean_bader_charge_e": -0.15, "work_function_eV": 5.4, "largest_move_of_a_slab_atom_Å": 0.19, "the_last_copy's_wavenumbers_cm-1": "114 117 167 171 178 189 372 381 486 803 831 832", "structure_Å": "F 9.19 6.76 2.90; P 8.04 7.16 1.90; F 7.29 8.12 2.89; F 7.14 5.89 2.16; F 0.70 7.44 2.89; P -0.07 8.39 1.90; F -1.22 8.78 2.89; F 0.83 9.66 2.16; F 8.81 4.02 2.16; P 7.92 2.74 1.90; F 8.69 1.79 2.89; F 6.77 3.13 2.89; F 0.70 -1.03 2.89; P -0.07 -0.08 1.90; F -1.22 0.31 2.89; F 0.83 1.19 2.16; F 2.77 5.96 2.89; P 3.93 5.56 1.90; F 4.82 6.84 2.16; F 4.69 4.62 2.89; F 3.15 0.24 2.16; P 4.05 1.51 1.90; F 3.30 2.47 2.89; F 5.20 1.11 2.90; F 3.30 10.94 2.89; P 4.05 9.98 1.90; F 5.20 9.58 2.90; F 3.15 8.71 2.16; F 1.21 3.93 2.90; P 0.06 4.33 1.90; F -0.85 3.06 2.16; F -0.70 5.29 2.89"}}], "denser_layers": "With 9 copies PET-MAD's relaxations left no such layer: a copy rose out of contact with the slab (31 starts); two copies came within bonding distance (1 start). DFT didn't try that count. So the last row is where the search ended, and a real layer may saturate before or after it.", "whether_the_methods_agree_on_further_copies": {"margin_eV": 0.05, "on_each_member's_sign": {"agree": 6, "disagree": 2}, "on_each_pair's_order": {"agree": 24, "disagree": 1, "too_close_to_tell": 3}}, "at_equilibrium": {"about": "Which of these counts, or none, has the lowest free energy under 10 Pa of PF3 as an ideal gas. Every copy is given the last one's harmonic vibrations, or the nearest row's where that copy isn't bound as most are, with modes under 50 cm⁻¹ raised to that. The entropy of their arrangement is left out, so it's rough, and it says nothing of how fast the layer forms, or of whether it reacts instead.", "°C": [200, 300, 400], "copies": {"rev-vdW-DF2": [3, 0, 0], "r²SCAN+rVV10": [5, 3, 0], "optB88-vdW": [3, 0, 0], "RPBE": [0, 0, 0]}, "the_next_lowest_in_rev-vdW-DF2": ["4, at +0.07 eV a cell", "1, at +0.09 eV a cell", "1, at +0.33 eV a cell"]}, "run_times": ["a search for a fragment's layers with the learned potential PET-MAD (120 atoms): 2,661 s on 16 vCPUs (AMD EPYC).", "anneals by molecular dynamics, and relaxations with a learned potential, and not DFT, 8 runs (76 to 104 atoms): 83 to 133 s each on one shared H100.", "relaxations with a learned potential, and not DFT, 8 runs (76 to 104 atoms): 1 to 3 s each on one shared H100.", "rev-vdW-DF2 relaxation of a slab in our DFT code, 32 runs (72 to 104 atoms): 31 to 259 s each on 16 vCPUs (AMD EPYC).", "rev-vdW-DF2 single point on a slab in our DFT code, with a search for lower electronic states, 10 runs (72 to 104 atoms): 19 to 451 s each on 16 vCPUs (AMD EPYC).", "r²SCAN+rVV10 single point on a slab in our DFT code, with a search for lower electronic states, 9 runs (72 to 104 atoms): 95 to 284 s each on 16 vCPUs (AMD EPYC).", "optB88-vdW single point on a slab in our DFT code, with a search for lower electronic states, 9 runs (72 to 104 atoms): 30 to 96 s each on 16 vCPUs (AMD EPYC).", "RPBE single point on a slab in our DFT code, with a search for lower electronic states, 9 runs (72 to 104 atoms): 39 to 79 s each on 16 vCPUs (AMD EPYC).", "rev-vdW-DF2 force constants of an adsorbate by finite differences in our DFT code, 8 runs (76 to 104 atoms): 432 to 592 s each on 16 vCPUs (AMD EPYC)."]}